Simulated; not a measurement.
{"formula": "InP", "space_group": "F-43m", "property": "the optical frequencies, with the atoms that move in each", "method": {"name": "lattice dynamics at Γ, starting from the crystal as relaxed in rev-vdW-DF2", "program": "VASP 6.6.1", "run_in": "rev-vdW-DF2", "as_run": ["VASP calculated the vibrations at Γ from displacements in rev-vdW-DF2, for the relaxed crystal."], "in_general": "The harmonic frequencies at the zone centre of the primitive cell are calculated in the ground state's own method and magnetic order, for a metal or an insulator. They leave out the longitudinal shift, anharmonicity and the rest of the zone, so they can't show that a crystal is stable. Against 15 or more crystals' measurements, r²SCAN's and HSE06's highest frequency was typically 2 or 3% off, more if soft. Our DFT code gives the force constants, or VASP the forces on displaced atoms, from which our own scripts take them. The scripts impose the crystal's symmetry and the acoustic sum rule, and find the modes."}, "notes": ["VASP calculated the vibrations at Γ from displacements in rev-vdW-DF2, for the relaxed crystal."], "structure": {"cell": {"a": 5.926}, "sites": [["In", "4a", 0, 0, 0], ["P", "4c", 0.25, 0.25, 0.25]], "relaxed_in": "rev-vdW-DF2", "starting_structure": "a measured one from the Crystallography Open Database"}, "values": {"lowest_optical_vibration_at_Γ_in_cm⁻¹": 290, "highest_vibration_at_Γ_without_the_longitudinal_shift_in_cm⁻¹": 290}, "notes_on_the_results": {"notes": ["Optical vibrations at Γ in cm⁻¹: 290 (×3). Its kinetic energy is 79% P and 21% In. In a polar crystal these are the transverse frequencies.", "Each element's frequency in cm⁻¹, if one of its atoms moved in every primitive cell, all in step, with the other atoms held, as a root mean square over sites and directions: In 134 and P 257. The root mean square of all the frequencies at Γ, with the three acoustic ones as zero, is 205 cm⁻¹."]}, "run_times": {"this_calculation": ["VASP, rev-vdW-DF2 forces in one displaced cell for Γ phonons, 2 runs (2 atoms, 9×9×9 k-mesh): 41 to 50 s each on 16 vCPUs (AMD EPYC)."]}}